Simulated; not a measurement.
{"material": "amorphous Sn₆₈In₁₆Zn₁₆ oxide", "nominal_atomic_percent": {"In": 5.8, "O": 63.77, "Sn": 24.64, "Zn": 5.8}, "how_its_cells_were_made": "The learned potential PET-MAD-S 1.6 cooled 6 melts of about 102 atoms (starting temperature 3300 to 3700 K) at 73 to 81 K/ps, with its pressure corrected to DFT's, to 45% of their starting temperature, and then to 300 K in a few ps. VASP, in r²SCAN+rVV10 without spin, then relaxed each glass's atoms and volume at 0 K. Springs kept the hot anions from pairing. So fast a quench leaves more disorder than a real glass has, and the composition may really crystallise or unmix.", "cell": "Number 4 of 6. One cell's values scatter about the glass's.", "atoms_in_the_cell": {"In": 6, "O": 65, "Sn": 25, "Zn": 6}, "structure": {"method": "A learned potential's quench, last relaxed in r²SCAN+rVV10 by our DFT code.", "cubic_cell_side_angstrom": 10.883, "positions_angstrom": {"In": [[4.98, 9.86, 4.51], [2.41, 2.79, 8.01], [2.11, 8.07, 10.85], [8.31, 3.4, 1.46], [5.01, 6.51, 5.21], [1.88, 7.38, 3.48]], "O": [[3.7, 8.57, 3.12], [10.62, 5.64, 10.54], [4.49, 8.47, 5.88], [6.34, 10.21, 6.69], [8.1, 10.46, 9.14], [8.34, 3.6, 5.33], [10.01, 0.85, 5.45], [7.86, 1.39, 6.79], [1.22, 8.45, 5.29], [4.0, 9.21, 0.28], [4.35, 4.32, 1.76], [1.03, 4.02, 8.87], [1.19, 8.83, 1.84], [4.89, 10.76, 8.87], [9.16, 8.98, 5.53], [0.65, 5.58, 3.7], [3.19, 8.76, 8.25], [4.66, 2.64, 8.35], [3.13, 10.82, 4.64], [0.66, 7.48, 8.46], [6.24, 7.14, 3.13], [1.28, 5.71, 6.72], [5.16, 6.69, 0.66], [4.56, 1.79, 0.34], [7.12, 9.57, 4.05], [3.18, 3.63, 6.24], [7.01, 9.3, 0.98], [2.66, 6.42, 9.73], [6.92, 7.13, 5.85], [7.9, 6.86, 10.66], [5.92, 4.56, 5.63], [2.19, 2.93, 3.75], [7.07, 2.12, 9.14], [9.9, 2.96, 2.79], [0.31, 9.99, 7.36], [2.28, 6.62, 1.49], [5.27, 1.7, 5.91], [6.28, 8.0, 9.04], [6.94, 3.9, 2.95], [10.14, 1.55, 8.42], [9.82, 8.54, 0.03], [9.37, 8.02, 2.57], [6.83, 4.39, 0.19], [4.58, 4.73, 9.81], [2.6, 0.77, 1.46], [1.72, 9.92, 10.23], [2.16, 1.3, 9.37], [0.08, 3.55, 5.44], [1.9, 1.29, 6.44], [5.26, 10.47, 2.48], [10.32, 0.23, 10.82], [7.36, 1.18, 4.06], [9.18, 6.81, 7.7], [4.28, 6.24, 7.27], [9.32, 4.24, 7.67], [6.69, 5.1, 8.2], [8.98, 5.32, 2.19], [9.51, 3.01, 10.71], [9.06, 6.12, 4.95], [9.14, 0.03, 2.54], [7.45, 1.47, 0.83], [2.12, 3.61, 0.66], [0.73, 10.78, 3.55], [4.69, 2.21, 3.54], [3.2, 5.95, 4.4]], "Sn": [[0.55, 0.09, 9.05], [10.7, 5.61, 8.44], [9.79, 4.55, 3.96], [8.75, 1.32, 10.02], [10.37, 9.75, 1.62], [7.17, 0.11, 2.28], [7.95, 5.52, 6.65], [6.03, 1.13, 7.7], [8.15, 10.72, 5.51], [5.2, 8.46, 1.71], [3.46, 0.17, 10.51], [3.24, 5.28, 0.41], [9.62, 2.52, 6.65], [5.07, 8.95, 7.75], [1.09, 10.46, 5.54], [9.56, 6.7, 0.94], [7.88, 8.8, 10.11], [6.44, 2.91, 4.57], [3.37, 1.89, 5.09], [5.64, 3.04, 10.19], [6.22, 6.05, 9.88], [1.82, 4.63, 5.05], [8.07, 7.74, 4.21], [2.49, 6.98, 7.75], [3.33, 2.59, 2.01]], "Zn": [[2.5, 10.23, 2.72], [4.93, 4.4, 7.37], [10.43, 1.37, 3.53], [0.4, 3.65, 10.72], [5.97, 5.36, 2.17], [10.45, 8.16, 6.84]]}}, "density": {"method": "The volume that VASP's r²SCAN+rVV10 gave after the learned potential's quench.", "known_error": "It was 4% from the measured density (root mean square) in 45 oxide glasses and dense films.", "g_per_cm3": 6.56}, "thermal_conductivity": {"method": "Calculated by the harmonic theory of Allen and Feldman, in r²SCAN+rVV10 without spin, by our plane-wave PAW DFT code. That relaxed the cell's atoms again at its volume, to 0.003 eV/Å, and found its force constants by perturbation theory, at 500 eV and Γ. They were interpolated to 4×4×4 wavevectors, with the long-ranged forces of the Born charges. A mode's diffusivity sums its couplings to the others by the heat flux, and we gave that sum's delta function a Gaussian's standard deviation of 1 meV, which is four spacings of the lower half of the modes. The modes have Bose–Einstein statistics, and the structure is frozen at every temperature. Anharmonicity, the long free paths of sound waves, any electrons' heat and a film's interfaces are left out.", "known_error": "It usually reads low, and it failed its check on films. For about 55 bulk oxide glasses at room temperature, it gave a median 0.8 of the measured value, and 0.65 to 1.1 for eight in ten. About a quarter of those were measured as diffusivities, which we multiplied by our own heat capacities. For 19 oxide and nitride films the median was 0.8 too, but that range was 0.5 to 1.6, and it predicted the changes between one laboratory's films no better than assuming none. In–Zn and In–Ga–Zn oxides read 0.45 to 0.75, and no oxide of Hf or Zr could be checked. Other temperatures are nearly unchecked, and the cold values can be much lower still, as Si₃N₄'s was at 100 K.", "at_300_k_w_per_m_k": 0.824, "along_x_y_and_z_at_300_k_w_per_m_k": [0.789, 0.897, 0.786], "by_temperature_w_per_m_k": {"100 K": 0.439, "150 K": 0.59, "200 K": 0.696, "250 K": 0.771, "300 K": 0.824, "400 K": 0.889, "500 K": 0.924, "600 K": 0.945}}, "dielectric_response": {"method": "Perturbation theory in r²SCAN+rVV10 by our DFT code, on a shifted 2×2×2 mesh, with the ions' part from the harmonic modes at Γ. One soft mode can dominate that part in a cell.", "known_error": "These weren't themselves checked against measurements. In 356 oxide cells both constants were a median 2% above those of a method in VASP, whose static constant erred by about 25% against measured oxides. That one was 1.6 to 1.8 times too high for five of nine films with much La or Zr, and only 0.4 to 0.6 of the four highest measured constants, those of Nb₂O₅, SrTa₂O₆, LaLuO₃ and a bismuth borate.", "electronic_dielectric_constant": 4.33, "static_dielectric_constant": 14.1, "mean_born_charges_e": {"In": 3.35, "O": -2.09, "Sn": 4.09, "Zn": 2.23}}, "run_times": ["r²SCAN+rVV10 relaxation, perturbation theory with a field and Allen–Feldman sums in our DFT code (102 atoms): 606 s on 16 vCPUs (AMD EPYC)."]}